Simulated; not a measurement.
{"formula": "La5Ge3", "space_group": "P6_3/mcm", "property": "surface energy and work function", "of": {"face": "(0 0 0 1)", "terminations": ["2 La, with La3Ge3 at 1.71 Å beneath it as cut", "La3Ge3, with 2 La at 1.71 Å beneath it as cut"]}, "method": {"name": "r²SCAN on a slab", "program": "dft", "known_error": "In our r²SCAN tests on four faces of Fe and Ni, work functions were 0.25 to 1.0 eV too low, and Fe's mean surface energy matched measurement; other magnets' are untested."}, "notes": ["The slab was started in the crystal's magnetic order, and no other was tried at the face.", "The surface stress is rough: in our test on one face of a metal, it went from 0.8 to 1.9 N/m with the mesh and the thickness.", "The cut breaks 16.7 La–Ge (3.31 to 3.59 Å) and 11.1 La–La (3.41 to 3.81 Å) bonds per nm², for the two new faces together.", "The slab's two sides differ, so its energy and stress are their means, and any pair of numbers is in the order of the terminations.", "The slab is bare and stoichiometric. A learned potential (PET-OMat) chose its cut and starting positions, from which r²SCAN relaxed it, with its middle held. A reconstruction may have been missed, and no other thickness was tried.", "The remaining notes are on the crystal's structure and ground state.", "r²SCAN can give a metal moments that are too large, or that the real one lacks, and can choose the wrong order."], "values": {"mean_surface_energy_J_per_m2": 0.78, "work_function_eV": [2.13, 3.05], "mean_tensile_surface_stress_averaged_over_directions_N_per_m": 0.5, "outer_atoms_move_out_from_slab_middle_A": [{"La": -0.08}, {"La": -0.19, "Ge": -0.31}]}, "structure": {"cell": {"a": 9.112, "c": 6.821}, "sites": [["La", "4d", "1/3", "2/3", 0], ["La", "6g", 0.2618, 0, 0.25], ["Ge", "6g", 0.616, 0, 0.25]], "relaxed_in": "r²SCAN", "starting_structure": "a calculated one from the Materials Project", "slab": {"atoms": 32, "thickness_A": 13.6, "surface_cell": {"a": 9.11, "b": 9.11, "gamma": 120.0}}}, "ground_state": {"method": "r²SCAN", "program": "dft", "energy_above_hull_meV_per_atom": 36, "magnetic_order": "ferromagnetic"}, "notes_on_the_results": {"notes": ["Another cut of this face gives 0.8 J/m²."]}, "run_times": {"this_property": ["The learned potential PET-OMat, first guess at the structure, which DFT may not use (16 atoms): 9 s on 4 vCPUs (AMD EPYC).", "The learned potential PET-OMat, screening and relaxations of candidate slabs, 3 runs (at most 96 atoms): from 70 s (1 face) to 4.0 min (12 faces) on 16 vCPUs (AMD EPYC), summing to 6.9 min.", "r²SCAN relaxation in a fixed cell, with its SCF unconverged (32 atoms, 16 k-points, spin-polarised, cell with vacuum, 4 steps): 26 min on 16 vCPUs (AMD EPYC).", "r²SCAN relaxation in a fixed cell, 5 runs (32 atoms, spin-polarised, cell with vacuum): from 11 min (24 k-points, 4 steps) to 76 min (16 k-points, 9 steps) on 16 vCPUs, summing to 2.6 h.", "r²SCAN single point, 8 runs (spin-polarised): from 2.0 min (16 atoms, 360 k-points) to 28 min (32 atoms, 36 k-points, cell with vacuum) on 16 vCPUs, summing to 80 min.", "Together these used 72 vCPU-hours.", "These runs were for 5 cuts of its faces together."]}}